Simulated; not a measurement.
{"formula": "TiCl2", "space_group": "P-3m1", "property": "relaxed structure and ground state", "method": {"name": "r²SCAN", "program": "VASP 6.6.1", "in_general": "The crystal is relaxed with density functional theory in VASP, a plane-wave PAW code, using r²SCAN, a meta-GGA functional, with spin. DFT starts from a learned potential's guess (PET-MAD or PET-OMat) where that lies near the starting structure, and from the starting structure too where the guess goes far. A few collinear magnetic orders are tried wherever a moment survives, and the relaxation keeps the starting symmetry unless such an order lowers it. All this is at 0 K, for perfectly ordered crystals, without zero-point energy, spin–orbit coupling, a Hubbard U or long-range dispersion forces. VASP gives the energies, forces and stresses, and our own optimiser moves the atoms and the cell, with the stress corrected for the finite cutoff."}, "caution": "Some of these results are doubtful; see the notes after them.", "structure": {"cell": {"a": 3.614, "c": 6.131}, "sites": [["Ti", "1a", 0, 0, 0], ["Cl", "2d", "1/3", "2/3", 0.2329]], "relaxed_in": "r²SCAN", "starting_structure": "a calculated one from the Materials Project", "before_relaxation": {"space_group": "P-3m1", "cell": {"a": 3.527, "c": 6.824}, "sites": [["Ti", "1a", 0, 0, 0], ["Cl", "2d", "1/3", "2/3", 0.2195]]}}, "values": {"volume_Å3_per_atom": 23.11, "density_g_per_cm3": 2.84, "formation_energy_eV_per_atom": -1.803, "cohesive_energy_eV_per_atom": 4.21, "band_gap_eV": 0.82, "least_direct_gap_eV": 0.98, "magnetic_order": "antiferromagnetic", "net_spin_moment_μB_per_formula_unit": 0.0, "largest_atomic_spin_moment_μB": 1.44}, "measured": ["Measured at an unlisted temperature: a = 3.561 Å and c = 5.875 Å (Wyckoff, Crystal Structures, volume 1, 1963; COD 9009121). The relaxed volume is 7.5% larger. Only the cell is compared, since that entry's coordinates are uncertain."], "notes_on_the_results": {"notes": ["Relaxed TiCl₂: space group P-3m1, 3 atoms in the primitive cell, 23.11 Å³ per atom, 2.84 g/cm³", "Neighbours: Ti has 6 Cl at 2.53 Å [TiCl₆ octahedron]. Cl has 3 Ti at 2.53 Å. The shortest Ti–Ti distance is 3.61 Å.", "The strongest bonds, judged by their lengths, form layers, and the shortest contact between those is Cl–Cl at 3.88 Å.", "DFT ends in this structure both from the starting structure and from a learned potential's guess.", "Formation energy: −1.803 eV per atom, from ω-Ti (space group P6/mmm, lower in r²SCAN than its usual form) and Cl₂ molecules.", "Cohesive energy: 4.21 eV per atom, from free atoms. The elements' own are Ti 4.67, Cl 1.28. These all leave out spin–orbit coupling, which usually lowers a free atom's energy more than a bound one's, and so would probably lower the crystal's cohesive energy by up to about 0.04 eV per atom.", "Magnetism: undecided, since the states that were compared may fill their orbitals differently. The results here are for the one that ends lowest, which is antiferromagnetic, with no net moment. Spins are opposed in 2/3 of the Ti–Ti pairs at 3.61 Å. The moments within atomic spheres, whose radii are about 0.4 of each atom's shortest bond and so grow with it, are Ti ±1.44 μB.", "This is the lowest state found from 13 collinear starts. On the structure relaxed from parallel spins, rougher runs with fewer k-points give the states these energies in meV per Ti, by the share of Ti–Ti pairs that are opposed: this order (2/3 at 3.69 Å, half at 6.05 Å and 2/3 at 6.39 Å), −51; 2/3 at 3.69 Å, all at 6.05 Å and 2/3 at 6.39 Å, −51; 2/3 at 3.69 Å, none at 6.05 Å and 2/3 at 6.39 Å, −51; 2/3 at 3.69 Å, half at 6.05 Å and 1/3 at 6.39 Å, −45; parallel, 0. With each relaxed and with the full k-points, this state lies 62 meV per Ti below parallel spins. The list leaves out further states, from −45 up.", "This order drops a symmetry axis through the Ti ions, whose partly filled d level can then take a filling of its orbitals that parallel spins may have missed. So its difference from parallel spins may not be a coupling of the spins and isn't counted as one, and the order is in doubt.", "This order strains the crystal by up to 0.6%, which is averaged out in the structure above.", "Band gap (r²SCAN): 0.82 eV, indirect. The least direct gap is 0.98 eV. That is in the zone of the magnetic cell, which is 4 times as large as the crystal's primitive cell and folds its bands."], "on_the_method": {"caveats": ["This order drops a symmetry axis through the Ti ions, whose partly filled d level can then take a filling of its orbitals that parallel spins may have missed. So its difference from parallel spins may not be a coupling of the spins and isn't counted as one, and the order is in doubt."]}}, "run_times": {"this_calculation": ["VASP, r²SCAN single point, 19 runs: from 18 s (3 atoms, 144 k-points, light settings) to 32 min (12 atoms, 36 k-points, spin-polarised, light settings) on 4 vCPUs (AMD EPYC), summing to 87 min.", "VASP, r²SCAN single point (12 atoms, 48 k-points, spin-polarised, light settings): 4.0 min on 16 vCPUs (Intel Xeon).", "The learned potential PET-OMat, finite-difference Hessian to precondition DFT's relaxation, 11 runs: from 5 s to 10 s (both of those: 3 atoms) on 4 vCPUs, summing to 82 s.", "VASP, r²SCAN relaxation, 5 runs (3 atoms, spin-polarised): from 1.9 min (75 k-points, 3 steps) to 18 min (144 k-points, 12 steps) on 4 vCPUs (AMD EPYC), summing to 40 min.", "VASP, r²SCAN relaxation, 6 runs (spin-polarised): from 3.4 min (6 atoms, 72 k-points, 3 steps) to 19 min (12 atoms, 128 k-points, 3 steps) on 16 vCPUs (AMD EPYC), summing to 53 min.", "VASP, r²SCAN single point with band energies (12 atoms, 128 k-points, bands at 174 k-points, spin-polarised): 31 min on 16 vCPUs (AMD EPYC).", "Together these used 32 vCPU-hours."]}}